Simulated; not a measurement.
{"property": "hyperfine couplings of a paramagnetic defect, as ESR and ENDOR would see them", "host": "4H-SiC", "formula": "SiC", "defect": "B on a site of Si next to Sc on a site of Si", "symbol": "B_Si–Sc_Si", "charge": -1, "spin_S": "1/2", "lies_on": "the hexagonal site of Si and the quasi-cubic site of Si", "method": "Every coupling is calculated by DFT, and not measured, in the plane-wave PAW program VASP 6.6.1 (a patched build), with the tensors as in Szász, Hornos, Marsman and Gali (Phys. Rev. B 88, 075202). Each is under its method's name: the screened hybrid HSE06; DD-PBE0, an unscreened hybrid with a share of 1/ε∞ = 0.151 of exact exchange (with ε∞ from r²SCAN in our DFT code); the meta-GGA r²SCAN; or the GGA PBEsol. With less exact exchange a trapped carrier tends to spread further. The cell has 160 sites, on r²SCAN's lattice from our DFT code, with the Γ point alone, a cutoff of 400 eV and the PAW files B, C, Sc_sv and Si_GW. The starting structure and the spin came from an earlier search over sites, shapes and spins, in r²SCAN and HSE06 in our DFT code. HSE06 relaxed it at that spin, aiming at forces under 0.05 eV/Å. Each method was then made self-consistent at that one structure and spin, from HSE06's orbitals. To show the one k-point's error, which is probably smaller in the hybrids, PBEsol was also run on a 2×2×2 Monkhorst–Pack mesh. The contact term includes VASP's perturbative term for the core's polarisation at B, C and Sc, which VASP finds with a GGA's potential in every method. It leaves out the frozen core's polarisation at Si. The calculation is scalar-relativistic, with no spin–orbit coupling, and so has no g shift and no orbital term. It has no vibrations either. Nuclear spins, moments and abundances are from EasySpin's table, after Stone (IAEA INDC(NDS)-0658 and 0650).", "lab_check": "For nuclei other than transition-metal guests' own, the method passed its check against 73 measured couplings of 45 centres: HSE06's median error in a coupling's size was 7%, with 65 within 30%. DD-PBE0's was 7%, r²SCAN's 10% and PBEsol's 19%. HSE06's median error in 16 measured quadrupole couplings' sizes was 8%, and 58 of 71 centres had the point group of their source's model. Signs weren't checked, and many of the measured values were read from abstracts or from others' tables. Another 8 measured centres have no finished calculation.", "known_error": "In tests in HSE06 on a few centres, the largest coupling of the atom with the most spin changed by up to 7% in a cell twice as large (5 centres, in SiC, AlN, Si₃N₄ and HfO₂), by up to 3% with a higher cutoff and finer grids (9 centres), and by under 1% when relaxed further (10). In the first two of those tests, weaker couplings changed by up to 11% and 6%. All of those were at the Γ point. For five more centres in smaller cells of InGaZnO₄, In₂O₃ and ZnO, three of them at a mean-value point, the higher cutoff and finer grids changed none by over 4%. In narrower gaps the spin reaches further, and the errors are larger: for Se⁺ in Si, in PBEsol, 512 sites on a mesh changed the nearest Si's coupling by about 20%, and a weaker one by over a factor of two. Each PAW file was tested on a few small radicals or free ions, against all-electron X2C in PySCF in the same functional, with the coupling's operator by our own code. Each isotope below has VASP's error in a for the worst test with s-like spin, and for the worst with pure p or d spin, whose a comes from polarisation alone, where there was such a test. Those errors are percentages of the all-electron HSE06 value, and a positive one lies on the side away from zero. With p or d spin, much of r²SCAN's and PBEsol's difference from HSE06 in a is this error in the core's treatment, so b and the atoms' spins compare the functionals more fairly. The field gradients weren't tested in that way. Quadrupole couplings of B, Zn, Ga, Ge and In may be somewhat off. Searching 61 defects again, with three times the random moves, found a lower state at 7 of their 183 stable charges (4%).", "definitions": "Couplings are for H = S·A·I, with the state's whole spin S, and include the sign of the isotope's magnetic moment. The isotropic part a is the contact term. The axial part b is half of the dipolar principal value of largest size, so an axial tensor has a + 2b along its axis and a − b across it. At g = 2, 28.0 MHz splits a line by 1 mT. Vzz is the electric field gradient's principal value of largest size, and η is |Vxx − Vyy|/|Vzz|. In the methods other than HSE06, b and Vzz are from the principal values whose axes lie nearest to HSE06's. An atom's spin is the net spin, in electrons, of all the space that is nearer to it than to any other atom, so a vacancy's is shared among its neighbours. The parts by angular momentum are those within its PAW sphere, which misses much of a diffuse orbital and can take in some of a neighbour's. Places are in Å from the defect's middle. They and the axes are in the Cartesian frame of the primitive cell below. A small v is a vacancy.", "structure_in_HSE06": {"in_words": "One Sc lies on a 4-fold site of Si, with 5 C at 2.09 to 2.81 Å. One B lies on a 4-fold site of Si, with 4 C at 1.69 to 1.82 Å. Those two atoms are 2.92 Å apart.", "atoms_as_element_x_y_z_spin": ["Sc -0.76 -0.44 1.16 0.11", "B 0.76 0.44 -1.16 -0.01", "C 1.01 0.59 0.50 0.61", "C 2.14 -0.44 -1.73 0.02", "C 0.69 2.08 -1.73 0.02", "C -0.76 -0.44 -1.65 0.05", "C -2.57 0.50 0.70 0.01", "C -0.86 -2.48 0.70 0.01", "C -0.85 -0.49 3.36 0.00"]}, "spin_on_all_atoms_by_element": {"HSE06": {"B": -0.01, "C": 0.87, "Sc": 0.11, "Si": 0.03}, "DD-PBE0": {"B": 0.0, "C": 0.86, "Sc": 0.11, "Si": 0.04}, "r²SCAN": {"B": -0.01, "C": 0.87, "Sc": 0.11, "Si": 0.03}, "PBEsol": {"B": 0.01, "C": 0.83, "Sc": 0.11, "Si": 0.06}, "PBEsol on the mesh": {"B": 0.01, "C": 0.83, "Sc": 0.1, "Si": 0.06}}, "isotopes": {"⁴⁵Sc": {"I": "7/2", "γ/2π_MHz/T": 10.359, "Q_barn": -0.22, "natural_abundance_percent": 100.0, "tests_on_radicals": {"with pure d spin": {"all_electron_a_in_HSE06_MHz": -230, "VASP's_error_percent": {"HSE06": 3, "r²SCAN": -24, "PBEsol": 4}}, "with s-like spin": {"all_electron_a_in_HSE06_MHz": 1569, "VASP's_error_percent": {"HSE06": -4, "r²SCAN": 1, "PBEsol": -4}}, "VASP's_error_in_b_in_HSE06_percent": 13}}, "¹¹B": {"I": "3/2", "γ/2π_MHz/T": 13.663, "Q_barn": 0.04059, "natural_abundance_percent": 80.1, "tests_on_radicals": {"with s-like spin": {"all_electron_a_in_HSE06_MHz": 375, "VASP's_error_percent": {"HSE06": 1, "r²SCAN": 2, "PBEsol": 4}}, "with pure p spin": {"all_electron_a_in_HSE06_MHz": -22.0, "VASP's_error_percent": {"HSE06": 99, "r²SCAN": -81, "PBEsol": 5}}, "VASP's_error_in_b_in_HSE06_percent": 2}}, "¹³C": {"I": "1/2", "γ/2π_MHz/T": 10.708, "natural_abundance_percent": 1.07, "tests_on_radicals": {"with s-like spin": {"all_electron_a_in_HSE06_MHz": 288, "VASP's_error_percent": {"HSE06": 1, "r²SCAN": 9, "PBEsol": 5}}, "with pure p spin": {"all_electron_a_in_HSE06_MHz": 83.2, "VASP's_error_percent": {"HSE06": 5, "r²SCAN": 40, "PBEsol": 19}}, "VASP's_error_in_b_in_HSE06_percent": 3}}, "²⁹Si": {"I": "1/2", "γ/2π_MHz/T": -8.465, "natural_abundance_percent": 4.6832, "tests_on_radicals": {"with s-like spin": {"all_electron_a_in_HSE06_MHz": -416, "VASP's_error_percent": {"HSE06": 1, "r²SCAN": -5, "PBEsol": 2}}, "with pure p spin": {"all_electron_a_in_HSE06_MHz": -145, "VASP's_error_percent": {"HSE06": 3, "r²SCAN": -15, "PBEsol": 8}}, "VASP's_error_in_b_in_HSE06_percent": -1}}}, "about_the_shells": "No symmetry was imposed on the runs. The approximate point group has those of the crystal's operations that keep the nearby atoms within 0.07 Å (0.2 Å in a flexible network, if its bonds match), and the main spins and their couplings within 15%, in HSE06 or on a mesh if one was run. Spins and tensors are averaged over it, since the supercell and its k-point often have less symmetry than the defect. Where they split like nuclei by more than that, the group found is too low. A shell is the nuclei of one element that lie about as far from the defect's middle and whose principal values match within about 5% of the largest, by symmetry or by chance. Its values are their mean, and its place, neighbours and axis are those of one of them. Only the defect's own atoms, those with the most spin and the most strongly coupled are given, and none that lies nearly as close to the defect's image in the next cell. The values are for one frozen structure, whose spin can be gathered on fewer atoms than ESR finds. A real centre that hops or tunnels between like distortions shows their average, and one on another of the host's sites may differ.", "approximate_point_group": "Cs", "shells": [{"nucleus": "⁴⁵Sc", "count": 1, "role": "the defect's own", "place_Å": "-0.76 -0.44 1.16", "from_the_nearest_atom_with_the_most_spin_Å": 2.15, "neighbours": "5 C at 2.09 to 2.81 Å", "spin_on_each_atom": {"HSE06": 0.108, "DD-PBE0": 0.107, "r²SCAN": 0.111, "PBEsol": 0.106, "PBEsol on the mesh": 0.103}, "spin_in_its_sphere_in_HSE06": {"s": 0.009, "p": 0.031, "d": 0.101}, "isotropic_a_MHz": {"HSE06": 103, "DD-PBE0": 81.4, "r²SCAN": 113}, "core's_part_of_a_in_HSE06_MHz": -15.2, "axial_b_MHz": {"HSE06": 31.7, "DD-PBE0": 31.0, "r²SCAN": 31.3, "PBEsol": 28.2, "PBEsol on the mesh": 29.4}, "principal_values_in_HSE06_MHz": [166, 72.1, 69.5], "axis_of_b_in_HSE06": "0.85 0.49 -0.20", "quadrupole_coupling_eQVzz/h_MHz": {"HSE06": 14.6, "DD-PBE0": 14.4, "r²SCAN": 13.8, "PBEsol": 13.9, "PBEsol on the mesh": 13.7}, "η_in_HSE06": 0.55}, {"nucleus": "¹¹B", "count": 1, "role": "the defect's own", "place_Å": "0.76 0.44 -1.16", "from_the_nearest_atom_with_the_most_spin_Å": 1.69, "neighbours": "4 C at 1.69 to 1.82 Å", "spin_on_each_atom": {"HSE06": -0.007, "DD-PBE0": -0.004, "r²SCAN": -0.012, "PBEsol": 0.006, "PBEsol on the mesh": 0.007}, "spin_in_its_sphere_in_HSE06": {"s": -0.005, "p": -0.011}, "isotropic_a_MHz": {"HSE06": -22.3, "DD-PBE0": -20.1, "r²SCAN": -25.3, "PBEsol": -14.1, "PBEsol on the mesh": -13.9}, "core's_part_of_a_in_HSE06_MHz": 1.46, "axial_b_MHz": {"HSE06": 1.59, "DD-PBE0": 1.49, "r²SCAN": 1.51, "PBEsol": 1.18, "PBEsol on the mesh": 1.24}, "principal_values_in_HSE06_MHz": [-24.6, -23.2, -19.1], "axis_of_b_in_HSE06": "0.02 0.01 1.00", "quadrupole_coupling_eQVzz/h_MHz": {"HSE06": -0.45, "DD-PBE0": -0.43, "r²SCAN": -0.43, "PBEsol": -0.4, "PBEsol on the mesh": -0.34}, "η_in_HSE06": 0.84}, {"nucleus": "¹³C", "count": 1, "role": "the one with the most spin in HSE06", "place_Å": "1.01 0.59 0.50", "neighbours": "1 B at 1.69 Å, 2 Si at 1.88 Å and 1 Sc at 2.15 Å", "spin_on_each_atom": {"HSE06": 0.607, "DD-PBE0": 0.571, "r²SCAN": 0.588, "PBEsol": 0.473, "PBEsol on the mesh": 0.465}, "spin_in_its_sphere_in_HSE06": {"s": 0.022, "p": 0.326}, "isotropic_a_MHz": {"HSE06": 75.9, "DD-PBE0": 67.3, "r²SCAN": 119, "PBEsol": 53.8, "PBEsol on the mesh": 51.3}, "core's_part_of_a_in_HSE06_MHz": -66.4, "axial_b_MHz": {"HSE06": 57.6, "DD-PBE0": 54.7, "r²SCAN": 57.8, "PBEsol": 44.9, "PBEsol on the mesh": 44.3}, "principal_values_in_HSE06_MHz": [191, 18.6, 18.1], "axis_of_b_in_HSE06": "0.83 0.48 -0.30"}, {"nucleus": "¹³C", "count": 1, "place_Å": "-0.76 -0.44 -1.65", "from_the_nearest_atom_with_the_most_spin_Å": 2.97, "neighbours": "1 B at 1.82 Å, 3 Si at 1.92 to 1.93 Å and 1 Sc at 2.81 Å", "spin_on_each_atom": {"HSE06": 0.049, "DD-PBE0": 0.053, "r²SCAN": 0.052, "PBEsol": 0.059, "PBEsol on the mesh": 0.058}, "spin_in_its_sphere_in_HSE06": {"s": 0.004, "p": 0.028}, "isotropic_a_MHz": {"HSE06": 25.0, "DD-PBE0": 23.6, "r²SCAN": 27.8, "PBEsol": 20.2, "PBEsol on the mesh": 18.5}, "core's_part_of_a_in_HSE06_MHz": -5.31, "axial_b_MHz": {"HSE06": 5.04, "DD-PBE0": 5.4, "r²SCAN": 5.32, "PBEsol": 6.02, "PBEsol on the mesh": 5.8}, "principal_values_in_HSE06_MHz": [35.1, 20.3, 19.6], "axis_of_b_in_HSE06": "0.84 0.48 0.26"}, {"nucleus": "²⁹Si", "count": 2, "place_Å": "2.28 -0.50 1.37", "from_the_nearest_atom_with_the_most_spin_Å": 1.88, "neighbours": "4 C at 1.87 to 1.90 Å", "spin_on_each_atom": {"HSE06": 0.002, "DD-PBE0": 0.004, "r²SCAN": 0.0, "PBEsol": 0.006, "PBEsol on the mesh": 0.006}, "spin_in_its_sphere_in_HSE06": {"s": -0.003, "p": -0.008, "d": 0.009}, "isotropic_a_MHz": {"HSE06": 30.2, "DD-PBE0": 26.9, "r²SCAN": 28.3, "PBEsol": 19.8, "PBEsol on the mesh": 19.1}, "axial_b_MHz": {"HSE06": 0.36, "DD-PBE0": 0.28, "r²SCAN": 0.41, "PBEsol": -0.31, "PBEsol on the mesh": -0.32}, "principal_values_in_HSE06_MHz": [30.9, 30.1, 29.6], "axis_of_b_in_HSE06": "0.72 0.59 -0.37"}, {"nucleus": "¹³C", "count": 2, "place_Å": "3.81 0.41 0.76", "from_the_nearest_atom_with_the_most_spin_Å": 2.81, "neighbours": "4 Si at 1.87 to 1.90 Å", "spin_on_each_atom": {"HSE06": 0.049, "DD-PBE0": 0.05, "r²SCAN": 0.05, "PBEsol": 0.051, "PBEsol on the mesh": 0.048}, "spin_in_its_sphere_in_HSE06": {"s": 0.003, "p": 0.029}, "isotropic_a_MHz": {"HSE06": 17.4, "DD-PBE0": 15.8, "r²SCAN": 19.6, "PBEsol": 12.4, "PBEsol on the mesh": 11.4}, "core's_part_of_a_in_HSE06_MHz": -5.56, "axial_b_MHz": {"HSE06": 5.48, "DD-PBE0": 5.58, "r²SCAN": 5.64, "PBEsol": 5.58, "PBEsol on the mesh": 5.18}, "principal_values_in_HSE06_MHz": [28.4, 12.0, 11.9], "axis_of_b_in_HSE06": "0.99 0.13 -0.06"}, {"nucleus": "¹³C", "count": 2, "place_Å": "2.14 -0.44 -1.73", "from_the_nearest_atom_with_the_most_spin_Å": 2.71, "neighbours": "1 B at 1.74 Å and 3 Si at 1.89 Å", "spin_on_each_atom": {"HSE06": 0.024, "DD-PBE0": 0.026, "r²SCAN": 0.026, "PBEsol": 0.03, "PBEsol on the mesh": 0.03}, "spin_in_its_sphere_in_HSE06": {"s": 0.003, "p": 0.014}, "isotropic_a_MHz": {"HSE06": 14.7, "DD-PBE0": 14.2, "r²SCAN": 16.0, "PBEsol": 13.0, "PBEsol on the mesh": 13.0}, "core's_part_of_a_in_HSE06_MHz": -2.57, "axial_b_MHz": {"HSE06": 2.86, "DD-PBE0": 3.01, "r²SCAN": 3.02, "PBEsol": 3.25, "PBEsol on the mesh": 3.31}, "principal_values_in_HSE06_MHz": [20.4, 11.9, 11.7], "axis_of_b_in_HSE06": "0.68 -0.35 -0.65"}, {"nucleus": "²⁹Si", "count": 2, "place_Å": "5.32 -0.50 1.39", "from_the_nearest_atom_with_the_most_spin_Å": 4.53, "neighbours": "4 C at 1.87 to 1.89 Å", "spin_on_each_atom": {"HSE06": 0.009, "DD-PBE0": 0.009, "r²SCAN": 0.01, "PBEsol": 0.01, "PBEsol on the mesh": 0.009}, "spin_in_its_sphere_in_HSE06": {"s": 0.001, "p": 0.005, "d": 0.001}, "isotropic_a_MHz": {"HSE06": -8.88, "DD-PBE0": -8.64, "r²SCAN": -9.92, "PBEsol": -8.08, "PBEsol on the mesh": -8.47}, "axial_b_MHz": {"HSE06": -2.07, "DD-PBE0": -2.1, "r²SCAN": -2.11, "PBEsol": -2.04, "PBEsol on the mesh": -1.9}, "principal_values_in_HSE06_MHz": [-13.0, -6.94, -6.67], "axis_of_b_in_HSE06": "0.80 -0.47 0.38"}], "agreement_between_methods": {"about": "Each is against HSE06. The overlap is 1 − Σ|s − s′|/Σ(|s| + |s′|) over all atoms, and is 1 where their spins are the same. The counts and the mean are over the shells above that have a principal value of 5 MHz or more in HSE06, and the mean is of the changes' sizes, in the principal value whose axis lies nearest to that of HSE06's largest.", "DD-PBE0": {"overlap_of_the_atoms'_spins": 0.96, "shells_with_the_same_sign_of_a": "8 of 8", "same_strongest_shell": true, "mean_change_in_the_largest_principal_value_percent": 6}, "r²SCAN": {"overlap_of_the_atoms'_spins": 0.97, "shells_with_the_same_sign_of_a": "8 of 8", "same_strongest_shell": true, "mean_change_in_the_largest_principal_value_percent": 10}, "PBEsol": {"overlap_of_the_atoms'_spins": 0.87, "shells_with_the_same_sign_of_a": "8 of 8", "same_strongest_shell": true, "mean_change_in_the_largest_principal_value_percent": 22}}, "host_crystal": {"space_group": "P6_3mc", "primitive_cell_Å": ["3.0779 0.0000 0.0000", "-1.5390 2.6655 0.0000", "0.0000 0.0000 10.0772"], "supercell_matrix": [[0, 4, 0], [2, -1, -1], [-5, -2, 0]], "nearest_image_Å": 12.3}, "run_times": ["a rough start in PBEsol or PBEsol+U, an HSE06 relaxation, and the couplings in HSE06 and then in the three other methods, and in PBEsol on a mesh, in VASP (160 atoms): 3,400 s on 16 vCPUs (AMD EPYC)."]}